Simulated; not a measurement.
{"formula": "Sr11In7", "space_group": "Fm-3m", "property": "dilute substitutional solute", "of": {"solute": "Sb"}, "method": {"name": "r²SCAN supercell, relaxed in a fixed cell and corrected for its strain", "program": "dft", "known_error": "In pure non-magnetic metals, plain r²SCAN missed 22 measured heats of solution by 0.13 eV on average and up to 0.5, 32 changes of volume by 0.6 Å³ and up to 3.8, with transition metals' the worst, and 18 bindings with a vacancy by 0.07 eV and up to 0.2, and all three heats at saturation were 0.3 to 0.7 eV too high; no compound was checked; no magnet was checked in this functional."}, "notes": ["An element's sites are numbered in the order in which the structure lists them."], "caution": "The crystal's structure or ground state is in some doubt; see the notes after the results.", "structure": {"cell": {"a": 17.815}, "sites": [["Sr", "4a", 0, 0, 0], ["Sr", "4b", 0.5, 0.5, 0.5], ["Sr", "32f", 0.3705, 0.3705, 0.3705], ["Sr", "48h", 0, 0.1677, 0.1677], ["In", "24e", 0.2813, 0, 0], ["In", "32f", 0.19, 0.19, 0.19]], "relaxed_in": "r²SCAN", "starting_structure": "a calculated one from the Materials Project"}, "values": {"replaces": "In", "site": ["In", "24e", 0.2813, 0, 0], "heat_of_solution_from_its_element_eV": -2.85, "chemical_potential_of_the_replaced_atom_for_that_heat_from_its_element_eV": -0.97, "heat_of_solution_at_saturation_eV": 0.13, "change_of_volume_Å3_per_solute_atom": -13.5}, "ground_state": {"method": "r²SCAN", "program": "dft", "energy_above_hull_meV_per_atom": 11, "magnetic_order": "antiferromagnetic"}, "notes_on_the_results": {"notes": ["One atom of Sb took the place of one of In or Sr in an antiferromagnetic supercell of 72 atoms that repeats every 12.6 Å, and the atoms were relaxed in the fixed cell. Each of eight unlike sites was calculated.", "Its heat of solution on In1 is −2.85 eV, counted from rhombohedral Sb (space group R-3m), so dissolving it gives off heat. That is for the growth of the host that favours the solute most, with a chemical potential, counted from the element at 0 K, of −0.97 eV for In, in equilibrium with solid Sr₃In₂ (structure by analogy) and solid Sr₂₈In₁₁ from the Materials Project. The heat would be −2.84 eV on In1, −2.60 eV on Sr1, −1.60 eV on In2, −0.71 eV on Sr2, −0.36 eV on Sr4, −0.22 eV on Sr4 and 0.63 eV on Sr3, in the growth that favours each. At saturation the heat on In1 is 0.13 eV, with chemical potentials, counted from the elements at 0 K, of −2.98 eV for Sb and −0.97 eV for In, in equilibrium with solid Sr₃In₂ (structure by analogy), solid Sr₂₈In₁₁ from the Materials Project and solid Sr₅Sb₃ from the Materials Project. That heat depends on how stable solid Sr₃In₂ really is, for which only a predicted structure was used. The higher the heat at saturation, the less dissolves.", "With the Sb on In1, relaxing moves the nearest atoms: 9 Sr by 0.03 Å inwards on average. The Sb ends 0.15 Å off the site, and as nearest neighbours has 9 Sr at 3.54 to 3.79 Å. By the cell's stress and the host's bulk modulus, each atom of Sb would shrink the crystal by 13.5 Å³, or 34% of a mean atom's volume. The Sb itself has next to no moment. The cell has a net moment of 1.70 μB.", "On In1 the Sb would change the volume by −12.9 Å³, and has 9 Sr at 3.55 to 3.82 Å. On Sr1 it would change the volume by −51.2 Å³, and has 12 Sr at 3.88 to 4.12 Å and 6 In at 5.13 to 5.17 Å. On In2 it would change the volume by −1.5 Å³, and has 3 In at 3.08 Å and 6 Sr at 3.43 to 3.57 Å. On Sr2 it would change the volume by −27.4 Å³, and has 8 Sr at 3.56 to 3.76 Å and 6 In at 3.65 to 4.44 Å.", "With the Sb on Sr4, a check fails. Of the 55 atoms over 6.0 Å away, it moves 1 by more than the 0.5 Å that is allowed. The largest such move is Sr's 0.71 Å, so the supercell may be too small for it, or the crystal unstable. That bears only on a much dearer site's figure.", "No site between the atoms was calculated. Each cell was relaxed again after the Sb had been pushed 0.3 Å off its place, so that no symmetry could hold it. That lowered the cell's energy by 0.02 eV for the lone Sb on Sr2 and 0.23 eV for the lone Sb on Sr4, and the results above are for those forms. A lower form may still have been missed. Zero-point motion and the entropy of vibrations are left out.", "The remaining notes are on the crystal's structure and ground state.", "DFT often gives a metal weak moments that the real one lacks, so this one's may not be real."]}, "run_times": {"this_property": ["Choice of a supercell: 2 s on 16 vCPUs (AMD EPYC).", "r²SCAN single point, 11 runs (72 atoms, 64 k-points, spin-polarised): 2.5 to 31 min each on 16 vCPUs, summing to 2.8 h.", "r²SCAN single point, 2 runs (72 atoms, 64 k-points, spin-polarised): 43 to 55 min each on 32 vCPUs (Intel Xeon).", "r²SCAN relaxation in a fixed cell, 26 runs (72 atoms, 8 k-points, spin-polarised): from 90 s to 57 min (both of those: 7 steps) on 16 vCPUs, summing to 5.5 h.", "Together these used 185 vCPU-hours.", "Its runs, timed or not, include those on the perfect crystal, but not any shared ones behind its elements' energies and its competing phases."]}}